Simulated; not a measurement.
{"series": "Capture at the (0/-1) level of defects on a site of Hf in Hf₀.₅Zr₀.₅O₂ in hafnia's polar orthorhombic form, with Hf and Zr in alternate (001) planes", "what_changes": "the atom that is put in", "about": "These values are gathered from the members' own records, and the series may have further members that aren't given here. A pair of members is compared in the methods that have both. The methods disagree on it if two put it in opposite orders, each by more than any stated margin, and it's otherwise too close to tell if one is within that margin. Signs are counted likewise. A percentage is null where the mean size is within the margin. Agreement between methods doesn't show that they're right.", "quantities": [{"quantity": "the level above the valence band, in eV", "methods_and_checks": ["DFT, in supercells of 120 to 224 sites, with the screened hybrid HSE06, r²SCAN with 1/ε∞ of exact exchange (DD-r²SCAN), the middle-range hybrid HISS and plain r²SCAN. Each has its own band edges and its own curves, along the line between the two charges' minima. A small v is a vacancy. HSE06's levels passed their lab check, missing 55 measured ones, mostly in Si, Ge and GaN, by 0.13 eV on average (10% of the gap), while HISS's and r²SCAN's failed it. HSE06's differences within a host missed by 0.14 eV, nearly their own mean size, its only three in oxides were about 0.4 eV too shallow, and no gate oxide or silicon nitride was checked."], "members": [{"member": "v_Hf", "note": "Its own record has further notes.", "HSE06": 1.57, "DD-r²SCAN": 1.76, "r²SCAN": 0.68}, {"member": "Mg_Hf", "note": "-1 is never the stable charge. Its own record has further notes. Its 0 is a form that was reached from a neighbouring charge, 0.73 eV (13% of the gap) under the search's, and other members may have such a form uncounted.", "HSE06": 1.75, "DD-r²SCAN": 1.85, "HISS": 2.24, "r²SCAN": 0.71}, {"member": "Al_Hf", "note": "Its own record has further notes. The search for starts, in HSE06 or r²SCAN, met a state well under its own lowest Al_Hf(0), at this charge or another, in which the host had rearranged further or another defect had formed. That state wasn't taken as a start.", "HSE06": 1.05, "HISS": 1.62, "r²SCAN": 0.39}, {"member": "Sc_Hf", "note": "Its own record has further notes. The search for starts, in HSE06 or r²SCAN, met a state well under its own lowest Sc_Hf(0), at this charge or another, in which the host had rearranged further or another defect had formed. That state wasn't taken as a start.", "HSE06": 0.73, "DD-r²SCAN": 1.14}, {"member": "Ti_Hf", "HSE06": 3.7, "DD-r²SCAN": 3.98, "HISS": 3.89, "r²SCAN": 3.28}, {"member": "Cr_Hf", "r²SCAN": 1.32}, {"member": "Mn_Hf", "HSE06": 1.81, "DD-r²SCAN": 2.08, "HISS": 1.99, "r²SCAN": 1.62}, {"member": "Fe_Hf", "note": "Its own record has further notes. The search for starts, in HSE06 or r²SCAN, met a state well under its own lowest Fe_Hf(0), at this charge or another, in which the host had rearranged further or another defect had formed. That state wasn't taken as a start.", "HISS": 1.41}, {"member": "Co_Hf", "note": "Its own record has further notes. The search for starts, in HSE06 or r²SCAN, met a state well under its own lowest Co_Hf(0), at this charge or another, in which the host had rearranged further or another defect had formed. That state wasn't taken as a start.", "DD-r²SCAN": 1.41, "HISS": 1.54, "r²SCAN": 0.58}, {"member": "Cu_Hf", "note": "Its own record has further notes. The search for starts, in HSE06 or r²SCAN, met a state well under its own lowest Cu_Hf(0), at this charge or another, in which the host had rearranged further or another defect had formed. That state wasn't taken as a start.", "HSE06": 1.04, "DD-r²SCAN": 1.49, "HISS": 1.61}, {"member": "Zn_Hf", "note": "-1 is never the stable charge. Its own record has further notes.", "HSE06": 1.79, "r²SCAN": 0.73}, {"member": "Ga_Hf", "note": "Its own record has further notes. The search for starts, in HSE06 or r²SCAN, met a state well under its own lowest Ga_Hf(0), at this charge or another, in which the host had rearranged further or another defect had formed. That state wasn't taken as a start.", "HSE06": 0.87, "HISS": 1.43}, {"member": "Ge_Hf", "note": "-1 is never the stable charge. Its own record has further notes.", "HSE06": 4.18, "DD-r²SCAN": 4.56, "HISS": 4.85, "r²SCAN": 3.33}, {"member": "Sr_Hf", "note": "-1 is never the stable charge. Its own record has further notes.", "HSE06": 1.38, "DD-r²SCAN": 1.54, "HISS": 1.94, "r²SCAN": 0.34}, {"member": "Y_Hf", "note": "Its own record has further notes. The search for starts, in HSE06 or r²SCAN, met a state well under its own lowest Y_Hf(0), at this charge or another, in which the host had rearranged further or another defect had formed. That state wasn't taken as a start.", "HSE06": 0.62, "DD-r²SCAN": 0.99, "HISS": 1.07, "r²SCAN": 0.04}, {"member": "Rh_Hf", "HSE06": 1.91, "HISS": 2.27, "r²SCAN": 1.41}, {"member": "Ag_Hf", "HSE06": 1.16, "DD-r²SCAN": 1.51, "HISS": 1.59}, {"member": "Sb_Hf", "note": "0 is never the stable charge.", "HSE06": 2.9, "DD-r²SCAN": 3.34, "HISS": 3.51}, {"member": "La_Hf", "note": "Its own record has further notes. The search for starts, in HSE06 or r²SCAN, met a state well under its own lowest La_Hf(0), at this charge or another, in which the host had rearranged further or another defect had formed. That state wasn't taken as a start.", "HSE06": 0.75, "DD-r²SCAN": 1.11, "HISS": 1.17}, {"member": "Ta_Hf", "HSE06": 5.09, "DD-r²SCAN": 5.42, "HISS": 5.75, "r²SCAN": 4.22}, {"member": "W_Hf", "HSE06": 4.74, "DD-r²SCAN": 5.07, "HISS": 5.36, "r²SCAN": 4.01}, {"member": "Pt_Hf", "HSE06": 2.89, "DD-r²SCAN": 3.13, "HISS": 3.38}, {"member": "Au_Hf", "HSE06": 1.49, "DD-r²SCAN": 1.84, "HISS": 1.93}]}, {"quantity": "the mean of the two charges' relaxation energies, in eV", "methods_and_checks": ["DFT, in supercells of 120 to 224 sites, with the screened hybrid HSE06, r²SCAN with 1/ε∞ of exact exchange (DD-r²SCAN), the middle-range hybrid HISS and plain r²SCAN. Each has its own band edges and its own curves, along the line between the two charges' minima. A small v is a vacancy. These missed their lab check: 20 in HSE06, mostly in GaN, were too large by 0.17 eV on average (53% of their mean), as an offset and not a factor, though changes within a host were good to 28%."], "members": [{"member": "v_Hf", "note": "Its own record has further notes.", "HSE06": 3.19, "DD-r²SCAN": 3.35, "HISS": 3.72, "r²SCAN": 2.55}, {"member": "Mg_Hf", "note": "-1 is never the stable charge. Its own record has further notes. Its 0 is a form that was reached from a neighbouring charge, 0.73 eV (13% of the gap) under the search's, and other members may have such a form uncounted. HSE06's, DD-r²SCAN's, HISS's and r²SCAN's rest on an extended curve. In r²SCAN the relaxation energy of Mg_Hf(0) is from a calculated point that the curves leave out, where the carrier has partly spread.", "HSE06": 3.68, "DD-r²SCAN": 3.77, "HISS": 4.37}, {"member": "Al_Hf", "note": "Its own record has further notes. HSE06's and r²SCAN's rest on an extended curve.", "HSE06": 1.39, "DD-r²SCAN": 1.45, "HISS": 1.6, "r²SCAN": 1.12}, {"member": "Sc_Hf", "note": "Its own record has further notes. HSE06's, DD-r²SCAN's and r²SCAN's rest on an extended curve.", "HSE06": 1.17, "HISS": 1.41}, {"member": "Ti_Hf", "HSE06": 1.1, "DD-r²SCAN": 1.13, "HISS": 1.23}, {"member": "Cr_Hf", "HSE06": 1.26, "HISS": 1.37, "r²SCAN": 1.09}, {"member": "Mn_Hf", "HSE06": 1.44, "DD-r²SCAN": 1.46, "HISS": 1.55}, {"member": "Fe_Hf", "note": "Its own record has further notes. HSE06's and r²SCAN's rest on an extended curve.", "HSE06": 1.2, "HISS": 1.44, "r²SCAN": 0.87}, {"member": "Co_Hf", "note": "Its own record has further notes.", "HSE06": 1.11, "DD-r²SCAN": 1.19, "HISS": 1.36, "r²SCAN": 0.67}, {"member": "Cu_Hf", "note": "Its own record has further notes. r²SCAN's rests on an extended curve.", "HSE06": 1.14, "DD-r²SCAN": 1.23, "r²SCAN": 0.92}, {"member": "Zn_Hf", "note": "-1 is never the stable charge. Its own record has further notes. HSE06's, HISS's and r²SCAN's rest on an extended curve.", "HSE06": 3.59, "DD-r²SCAN": 3.6, "HISS": 4.3}, {"member": "Ga_Hf", "note": "Its own record has further notes. HSE06's, DD-r²SCAN's and r²SCAN's rest on an extended curve.", "DD-r²SCAN": 1.39, "HISS": 1.52, "r²SCAN": 0.95}, {"member": "Ge_Hf", "note": "-1 is never the stable charge. Its own record has further notes. HSE06's, DD-r²SCAN's, HISS's and r²SCAN's rest on an extended curve.", "HSE06": 1.83, "DD-r²SCAN": 1.99, "r²SCAN": 1.67}, {"member": "Sr_Hf", "note": "-1 is never the stable charge. Its own record has further notes. HSE06's, DD-r²SCAN's, HISS's and r²SCAN's rest on an extended curve. In r²SCAN the relaxation energy of Sr_Hf(0) is from a calculated point that the curves leave out, where the carrier has partly spread.", "HSE06": 3.29, "DD-r²SCAN": 3.34, "HISS": 3.92}, {"member": "Y_Hf", "note": "Its own record has further notes. HSE06's, DD-r²SCAN's, HISS's and r²SCAN's rest on an extended curve.", "HSE06": 1.24, "DD-r²SCAN": 1.23, "HISS": 1.37}, {"member": "Rh_Hf", "DD-r²SCAN": 0.92, "r²SCAN": 0.82}, {"member": "Ag_Hf", "HSE06": 1.15, "DD-r²SCAN": 1.16}, {"member": "Sb_Hf", "note": "0 is never the stable charge.", "HSE06": 1.16, "DD-r²SCAN": 1.23, "HISS": 1.32, "r²SCAN": 1.05}, {"member": "La_Hf", "note": "Its own record has further notes. HSE06's, DD-r²SCAN's and r²SCAN's rest on an extended curve.", "HSE06": 1.25, "DD-r²SCAN": 1.3, "HISS": 1.38, "r²SCAN": 0.92}, {"member": "Ta_Hf", "note": "r²SCAN's rests on an extended curve.", "HSE06": 0.78, "DD-r²SCAN": 0.84}, {"member": "W_Hf", "note": "HSE06's, DD-r²SCAN's, HISS's and r²SCAN's rest on an extended curve.", "HSE06": 1.33, "DD-r²SCAN": 1.39, "HISS": 1.47, "r²SCAN": 1.2}, {"member": "Pt_Hf", "HSE06": 1.71, "DD-r²SCAN": 1.75, "r²SCAN": 1.51}, {"member": "Au_Hf", "HSE06": 1.13, "DD-r²SCAN": 1.17, "HISS": 1.25, "r²SCAN": 0.99}]}, {"quantity": "the classical barrier to capturing an electron, in eV, where the level is in the gap and the curves give one under 2.5", "methods_and_checks": ["DFT, in supercells of 120 to 224 sites, with the screened hybrid HSE06, r²SCAN with 1/ε∞ of exact exchange (DD-r²SCAN), the middle-range hybrid HISS and plain r²SCAN. Each has its own band edges and its own curves, along the line between the two charges' minima. A small v is a vacancy. These missed their lab check: half of 16 in HSE06 were 0.12 to 2.3 eV where the measured activation energy is under 0.09, so a high one doesn't show that the real capture is slow."], "members": [{"member": "v_Hf", "note": "Its own record has further notes. HSE06's, DD-r²SCAN's, HISS's and r²SCAN's rest on an extended curve.", "HSE06": 0.02, "DD-r²SCAN": 0.0, "HISS": 0.04, "r²SCAN": 0.0}, {"member": "Mg_Hf", "note": "-1 is never the stable charge. Its own record has further notes. Its 0 is a form that was reached from a neighbouring charge, 0.73 eV (13% of the gap) under the search's, and other members may have such a form uncounted. HSE06's, DD-r²SCAN's, HISS's and r²SCAN's rest on an extended curve.", "HSE06": 0.02, "DD-r²SCAN": 0.0, "HISS": 0.04, "r²SCAN": 0.01}, {"member": "Al_Hf", "note": "Its own record has further notes."}, {"member": "Sc_Hf", "note": "Its own record has further notes. HSE06's is over 2.5."}, {"member": "Ti_Hf", "note": "DD-r²SCAN's and r²SCAN's rest on an extended curve.", "r²SCAN": 0.03}, {"member": "Cr_Hf"}, {"member": "Mn_Hf", "note": "HSE06's, DD-r²SCAN's, HISS's and r²SCAN's rest on an extended curve."}, {"member": "Fe_Hf", "note": "Its own record has further notes. HSE06's is over 2.5. r²SCAN's rests on an extended curve."}, {"member": "Co_Hf", "note": "Its own record has further notes. HSE06's is over 2.5. HISS's rests on an extended curve."}, {"member": "Cu_Hf", "note": "Its own record has further notes. HSE06's is over 2.5."}, {"member": "Zn_Hf", "note": "-1 is never the stable charge. Its own record has further notes. HSE06's, DD-r²SCAN's, HISS's and r²SCAN's rest on an extended curve.", "HSE06": 0.03, "DD-r²SCAN": 0.0, "HISS": 0.05, "r²SCAN": 0.01}, {"member": "Ga_Hf", "note": "Its own record has further notes."}, {"member": "Ge_Hf", "note": "-1 is never the stable charge. Its own record has further notes. HSE06's, DD-r²SCAN's, HISS's and r²SCAN's rest on an extended curve.", "HSE06": 0.04, "DD-r²SCAN": 0.01, "HISS": 0.06, "r²SCAN": 0.08}, {"member": "Sr_Hf", "note": "-1 is never the stable charge. Its own record has further notes. HSE06's and HISS's rest on an extended curve.", "HSE06": 0.0, "HISS": 0.01}, {"member": "Y_Hf", "note": "Its own record has further notes. r²SCAN's rests on an extended curve."}, {"member": "Rh_Hf"}, {"member": "Ag_Hf", "note": "HSE06's, DD-r²SCAN's and HISS's rest on an extended curve."}, {"member": "Sb_Hf", "note": "0 is never the stable charge."}, {"member": "La_Hf", "note": "Its own record has further notes."}, {"member": "Ta_Hf", "note": "DD-r²SCAN's and r²SCAN's rest on an extended curve.", "HSE06": 0.01, "DD-r²SCAN": 0.01, "HISS": 0.01, "r²SCAN": 0.05}, {"member": "W_Hf", "note": "HSE06's, DD-r²SCAN's, HISS's and r²SCAN's rest on an extended curve.", "HSE06": 0.04, "DD-r²SCAN": 0.0, "HISS": 0.02}, {"member": "Pt_Hf", "note": "HSE06's, DD-r²SCAN's, HISS's and r²SCAN's rest on an extended curve."}, {"member": "Au_Hf", "note": "HSE06's and r²SCAN's rest on an extended curve."}]}, {"quantity": "the classical barrier to capturing a hole, in eV, where the level is in the gap and the curves give one under 2.5", "methods_and_checks": ["DFT, in supercells of 120 to 224 sites, with the screened hybrid HSE06, r²SCAN with 1/ε∞ of exact exchange (DD-r²SCAN), the middle-range hybrid HISS and plain r²SCAN. Each has its own band edges and its own curves, along the line between the two charges' minima. A small v is a vacancy. These missed their lab check: half of 16 in HSE06 were 0.12 to 2.3 eV where the measured activation energy is under 0.09, so a high one doesn't show that the real capture is slow."], "members": [{"member": "v_Hf", "note": "Its own record has further notes."}, {"member": "Mg_Hf", "note": "-1 is never the stable charge. Its own record has further notes. Its 0 is a form that was reached from a neighbouring charge, 0.73 eV (13% of the gap) under the search's, and other members may have such a form uncounted."}, {"member": "Al_Hf", "note": "Its own record has further notes. HSE06's, DD-r²SCAN's and r²SCAN's rest on an extended curve.", "HSE06": 0.01, "DD-r²SCAN": 0.0, "HISS": 0.0, "r²SCAN": 0.09}, {"member": "Sc_Hf", "note": "Its own record has further notes. HSE06's, DD-r²SCAN's and r²SCAN's rest on an extended curve.", "HSE06": 0.03, "DD-r²SCAN": 0.0, "HISS": 0.0}, {"member": "Ti_Hf"}, {"member": "Cr_Hf", "note": "r²SCAN's rests on an extended curve.", "HSE06": 0.08, "HISS": 0.08, "r²SCAN": 0.03}, {"member": "Mn_Hf", "HSE06": 0.08, "r²SCAN": 0.06}, {"member": "Fe_Hf", "note": "Its own record has further notes. HSE06's, DD-r²SCAN's and r²SCAN's rest on an extended curve.", "HSE06": 0.02, "DD-r²SCAN": 0.0, "HISS": 0.0}, {"member": "Co_Hf", "note": "Its own record has further notes. DD-r²SCAN's and HISS's rest on an extended curve.", "HSE06": 0.0, "DD-r²SCAN": 0.03, "HISS": 0.01, "r²SCAN": 0.0}, {"member": "Cu_Hf", "note": "Its own record has further notes. DD-r²SCAN's, HISS's and r²SCAN's rest on an extended curve.", "HSE06": 0.0, "DD-r²SCAN": 0.02, "HISS": 0.01, "r²SCAN": 0.08}, {"member": "Zn_Hf", "note": "-1 is never the stable charge. Its own record has further notes. r²SCAN's rests on an extended curve."}, {"member": "Ga_Hf", "note": "Its own record has further notes. HSE06's, DD-r²SCAN's and r²SCAN's rest on an extended curve.", "HSE06": 0.02, "DD-r²SCAN": 0.0, "HISS": 0.0}, {"member": "Ge_Hf", "note": "-1 is never the stable charge. Its own record has further notes."}, {"member": "Sr_Hf", "note": "-1 is never the stable charge. Its own record has further notes."}, {"member": "Y_Hf", "note": "Its own record has further notes. HSE06's, DD-r²SCAN's, HISS's and r²SCAN's rest on an extended curve.", "HSE06": 0.06, "DD-r²SCAN": 0.0, "HISS": 0.01}, {"member": "Rh_Hf", "note": "HSE06's, DD-r²SCAN's, HISS's and r²SCAN's rest on an extended curve."}, {"member": "Ag_Hf", "note": "DD-r²SCAN's and HISS's rest on an extended curve.", "HSE06": 0.02, "HISS": 0.07}, {"member": "Sb_Hf", "note": "0 is never the stable charge."}, {"member": "La_Hf", "note": "Its own record has further notes. HSE06's, DD-r²SCAN's and r²SCAN's rest on an extended curve.", "HSE06": 0.03, "DD-r²SCAN": 0.0, "HISS": 0.0}, {"member": "Ta_Hf", "note": "HSE06's is over 2.5."}, {"member": "W_Hf", "note": "HSE06's is over 2.5."}, {"member": "Pt_Hf"}, {"member": "Au_Hf", "HSE06": 0.05, "r²SCAN": 0.0}]}]}